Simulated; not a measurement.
{"formula": "SrSc0.5Tb1.5S4", "space_group": "Pnma", "property": "random alloy", "of": {"alloy": "Sr(Sc1-xTbx)2S4", "x": 0.75}, "method": {"name": "r²SCAN on a special quasirandom cell of 112 atoms, at 0 K and without the entropy of mixing; the gap is HSE06's without spin–orbit coupling, self-consistent on one k-point, plus what a dense mesh adds in the end members, and with degenerate band edges averaged", "program": "Our DFT code, and icet 4.0 for the arrangement", "known_error": "In our tests on six semiconductors with 4f electrons in the core, HSE06's gap was narrower than the measured one, mostly an edge of absorption, by 0.35 eV on average and by up to 0.6; in 15 alloys, mostly of tetrahedral semiconductors, its bowing was 0.2 eV off on average."}, "notes": ["Real 4f levels can lie within the gap, and absorb light below it.", "Holding 4f in the core leaves false steps in volume: in our tests on insulators it was about 2% too large with Pr or Nd and 1 to 2% too small with Dy to Tm, against about 0.5% too large with La, Y or Lu. So the end members' difference in size, and the mixing energy that comes from it, can be far off where that difference is small.", "The distances are means over each shared site's 6 nearest atoms.", "Sc is spread evenly over 2 kinds of site, though real atoms may prefer one.", "Tb is calculated as trivalent, with its 4f electrons held in the core, so their moment and levels are left out. Its PAW file is pslibrary's, regenerated with an added f projector that was set by agreement with VASP."], "caution": "Some of these results are doubtful; see the notes after them.", "structure": {"cell": {"a": 11.958, "b": 3.956, "c": 14.221}, "sites": [["Sr", "4c", 0.2421, 0.25, 0.1622], [{"Sc": 0.25, "Tb": 0.75}, "4c", 0.0669, 0.25, 0.39], [{"Sc": 0.25, "Tb": 0.75}, "4c", 0.0808, 0.25, 0.8992], ["S", "4c", 0.0854, 0.25, 0.5779], ["S", "4c", 0.2931, 0.25, 0.828], ["S", "4c", 0.3715, 0.25, 0.5268], ["S", "4c", 0.4766, 0.25, 0.2839]], "relaxed_in": "r²SCAN", "starting_structure": "one between the relaxed SrSc2S4 and SrTb2S4, both begun in the structure of SrSc2S4, which is a measured one from the Crystallography Open Database"}, "values": {"band_gap_eV": 2.58, "band_gap_with_spin_orbit_eV": null, "gap_type": "direct", "valence_top_at": "Γ", "conduction_bottom_at": "Γ", "bowing_at_this_x_eV": 0.01, "end_members_gaps_in_this_structure_eV": {"SrSc2S4": 2.33, "SrTb2S4": 2.67}, "mixing_energy_meV_per_atom": 7.7, "interaction_parameter_eV_per_shared_site": 0.143, "formation_energy_eV_per_atom": -2.414, "density_g_per_cm3": 4.71, "volume_Å3_per_atom": 24.02, "volume_above_vegards_law_percent": 0.1, "mean_nearest_neighbour_distances_Å": {"Sc–S": 2.63, "Tb–S": 2.74}}, "ground_state": {"method": "r²SCAN", "program": "our DFT code", "energy_above_hull_meV_per_atom": 8}, "notes_on_the_results": {"notes": ["Those differ slightly, which adds to the error of any difference between the runs, and can by itself fail a check.", "The gap with spin–orbit coupling isn't given, since our DFT code can't add it with the PAW data that hold the 4f electrons of Tb in the core.", "The structure is the supercell's average, in SrSc2S4's symmetry, and the atoms lie up to 0.19 Å from its sites. A learned potential took the relaxation's first steps, and DFT finished it.", "The formation energy is relative to fcc Sr (ferromagnetic in r²SCAN, unlike the real metal; the moments lower that metal by about 8 meV per Sr atom), hcp Tb (taken without spin, though weak 5d moments would lower that metal by about 20 meV per atom in r²SCAN with 4f frozen), hcp Sc (ferromagnetic in r²SCAN, unlike the real metal; the moments lower that metal by about 40 meV per Sc atom) and orthorhombic S₈.", "Holding 4f in the core leaves false steps in formation energy from one lanthanide to the next. Gd's and Lu's, with 4f in the valence, are 0.15 and 0.2 too weak on that scale. The steps are smaller in alloys. A frozen 4f shell overstates the lanthanides' contraction. In our r²SCAN tests against measured cells, insulators' volumes were typically 2% too large with Pr or Nd and 1 to 2% too small with Dy to Tm, against 0.5% too large with Y, La or Lu."]}, "run_times": {"this_property": ["Our DFT code, r²SCAN single point (28 atoms, 20 k-points, spin-polarised): 45 s on 4 vCPUs (Intel Xeon).", "Our DFT code, r²SCAN single point (28 atoms, 64 k-points): 15 s on 16 vCPUs (AMD EPYC).", "Our DFT code, r²SCAN relaxation (28 atoms, 20 k-points, 5 steps): 13 s on 16 vCPUs (AMD EPYC).", "Our DFT code, r²SCAN single point with band energies (28 atoms, 20 k-points, bands at 64 k-points): 30 s on 16 vCPUs (Intel Xeon).", "Our DFT code, r²SCAN single point with band energies (28 atoms, 20 k-points, bands at 5 k-points): 34 s on 4 vCPUs (Intel Xeon).", "The learned potential PET-OMat, first guess at the structure, which DFT may not use (28 atoms): 7 s on 4 vCPUs (Intel Xeon).", "Our DFT code, r²SCAN single point, 4 runs (28 atoms): from 32 s (12 k-points, spin-polarised) to 54 s (32 k-points) on 4 vCPUs, summing to 2.7 min.", "Our DFT code, r²SCAN single point (28 atoms, 81 k-points): 13 s on 16 vCPUs (AMD EPYC).", "Our DFT code, r²SCAN relaxation, 3 runs (5 steps): from 10 s (28 atoms, 12 k-points) to 1.8 min (112 atoms, 2×2×2 k-mesh) on 16 vCPUs (AMD EPYC), summing to 2.1 min.", "Our DFT code, r²SCAN single point with band energies, 2 runs: 16 s (28 atoms, 12 k-points, bands at 45 k-points) and 26 s (112 atoms, 1 k-point, bands at 1 k-point) on 16 vCPUs (AMD EPYC).", "Our DFT code, r²SCAN single point with band energies (28 atoms, 12 k-points, bands at 4 k-points): 26 s on 4 vCPUs (Intel Xeon).", "The learned potential PET-OMat, relaxations of the shaken end members, with the choice of their supercell (112 atoms): 28 s on 4 vCPUs (Intel Xeon).", "Our DFT code, HSE06 single point with band energies (28 atoms, 24 k-points, bands at 3 k-points): 33 s on 32 vCPUs (AMD EPYC).", "Our DFT code, HSE06 single point with band energies (28 atoms, 4 k-points, bands at 3 k-points): 51 s on 16 vCPUs (AMD EPYC).", "Our DFT code, HSE06 single point with band energies (28 atoms, 12 k-points, bands at 3 k-points): 3.8 min on 32 vCPUs (AMD EPYC).", "Our DFT code, HSE06 single point with band energies (28 atoms, 4 k-points, bands at 3 k-points): 7.2 min on 16 vCPUs (AMD EPYC).", "icet and the learned potential PET-OMat, search for a special quasirandom structure, and its relaxation to start DFT from (112 atoms): 30 s on 4 vCPUs (Intel Xeon).", "Our DFT code, HSE06 single point with unfolded bands (112 atoms, 1 k-point, bands at 1 k-point): 16 min on 32 vCPUs (Intel Xeon).", "Together these used 14 vCPU-hours.", "Its runs, timed or not, include those on its pure end members."]}}